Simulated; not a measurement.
{"formula": "ZnCN2", "space_group": "R-3m", "property": "band gap under pressure", "method": {"name": "r²SCAN, from cells of slightly less and more volume with the shape and atoms relaxed, at 0 K", "program": "dft", "known_error": "In our tests of r²SCAN on nine mostly stiff crystals without moments, the gap's dE/d ln V was on average 1.0 eV from the measured one and its dE/dP 7 meV per GPa, though a soft crystal's error per GPa can be many times that."}, "notes": ["The remaining notes are on the crystal's structure and ground state.", "The gap in r²SCAN is typically 20 to 30% too narrow, by our tests."], "caution": "Some of these results are doubtful; see the notes after them.", "values": {"gap_slope_with_pressure_meV_per_GPa": -7.2, "gap_slope_with_log_volume_eV": 0.81, "least_direct_gap_slope_with_log_volume_eV": -3.9, "hydrostatic_bulk_modulus_GPa": 113}, "structure": {"cell": {"a": 3.238, "c": 14.001}, "sites": [["Zn", "3a", 0, 0, 0], ["C", "3b", 0, 0, 0.5], ["N", "6c", 0, 0, 0.4125]], "relaxed_in": "r²SCAN", "starting_structure": "a calculated one from the Open Quantum Materials Database"}, "ground_state": {"method": "r²SCAN", "program": "dft", "energy_above_hull_meV_per_atom": 52, "band_gap_eV": 2.53, "magnetic_order": "none"}, "notes_on_the_results": {"notes": ["With 2% less and more volume (steps of 0.02 in ln V), and the shape and atoms relaxed, the pressure changes by +2.37 and −2.17 GPa, which is a bulk modulus of 113 GPa. Each 1% of volume changes a by 0.46% and c by 0.09%.", "The r²SCAN gap changes by −19 meV when squeezed and by +14 meV when stretched, so dE/d ln V is 0.81 eV and dE/dP is −7.2 meV per GPa.", "The least direct gap changes by +77 meV when squeezed and by −79 meV when stretched, so its dE/d ln V is −3.90 eV and its dE/dP is 34.4 meV per GPa.", "A slope of under 1 eV in the volume is within the method's error, so even its sign is unsure.", "The remaining notes are on the crystal's structure and ground state.", "The crystal lies 52 meV per atom above another structure of this formula, a measured one (COD 2011885) in space group I-42d."]}, "run_times": {"this_property": ["r²SCAN relaxation in a fixed cell, 5 runs (4 atoms, 1,323 k-points): from 8 s (1 step) to 12 s (4 steps) on 4 vCPUs (AMD EPYC), summing to 52 s.", "r²SCAN single point with band energies, 3 runs (4 atoms, 196 k-points): from 4 s (bands at 70 k-points) to 4 s (bands at 51 k-points) on 4 vCPUs (AMD EPYC), summing to 12 s.", "Together these used 4.3 vCPU-minutes."]}}